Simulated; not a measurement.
{"formula": "LiReO2F4", "space_group": "P-42_1m", "property": "Bader charges", "method": {"name": "r²SCAN+rVV10, with Bader's analysis of the density", "program": "our DFT code", "known_error": "In our tests on over 100 crystals, our DFT code's and VASP's mean charges of an element differed by 0.01 e in the median, and by about 0.3 e at most, in perchlorates, where our DFT code's match a calculation with all the electrons."}, "notes": ["Sites are numbered by element in the order of the structure's list, and are given only where an element's atoms differ by 0.05 e or more.", "A Bader charge is not an oxidation state: in a salt it's usually smaller, and in an alloy it also counts how the atoms share the space.", "Our own script averages the atoms' charges, and gives any maximum of the density on a bond between two like atoms of a non-metal or metalloid to those atoms.", "The values leave out spin–orbit coupling.", "The remaining notes are on the crystal's structure and ground state.", "The gap of a halide in r²SCAN+rVV10 is typically 25 to 35% too narrow, by our tests.", "With spin–orbit coupling a gap in r²SCAN+rVV10 is usually too narrow, so it needn't be nearer the real one than the gap without."], "structure": {"cell": {"a": 4.644, "c": 8.763}, "sites": [["Li", "2c", 0, 0.5, 0.0801], ["Re", "2c", 0, 0.5, 0.7219], ["O", "4e", 0.2, 0.7, 0.6023], ["F", "4e", 0.1885, 0.6885, 0.9047], ["F", "4e", 0.2195, 0.7195, 0.2402]], "relaxed_in": "r²SCAN+rVV10", "starting_structure": "a measured one from the Crystallography Open Database"}, "values": {"mean_charges_e": {"Li": 0.93, "Re": 3.22, "O": -0.69, "F": -0.69}, "charges_of_unlike_sites_e": {"F1": -0.75, "F2": -0.63}, "mean_basin_volumes_Å3": {"Li": 2.9, "Re": 8.8, "O": 14.9, "F": 13.2}}, "ground_state": {"method": "r²SCAN+rVV10", "program": "our DFT code", "energy_above_hull_meV_per_atom": 0, "magnetic_order": "none"}, "run_times": {"this_property": ["Our DFT code, r²SCAN+rVV10 single point with Bader charges (16 atoms, 192 k-points): 19 s on 4 vCPUs (AMD EPYC)."]}}